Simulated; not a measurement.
{"film": "amorphous Ga–Zn oxide (Ga:Zn = 1:1)", "defect": "an oxygen vacancy", "series": "Oxygen vacancies in amorphous Ga–Zn oxide (Ga:Zn = 1:1), from site to site", "method": "Plane-wave PAW DFT in our DFT code, at the one k-point (¼, ¼, ¼) and at the film's own fixed lattice. r²SCAN found the structures, with the middle of a smooth cutoff at 330 eV in the searches and then at 540 eV. HSE06, DD-PBE0 and HISS are single points at those structures, at 510 eV. DD-PBE0 has 1/ε∞ = 0.306 of exact exchange, by the film's calculated ε∞, and HISS is a double range-separated hybrid. An even number of electrons was relaxed without spin, and then tested for a lower magnetic state in r²SCAN, but in the hybrids only at saddles with a narrow gap. \"HSE06, relaxed\" is no single point, but has each structure converged again in HSE06. At each charge DFT relaxed starting structures about the site, and for a full shell that stayed there a learned potential proposed more. The lowest form at the site was taken, which needn't be the lowest in the cell. Where hops were searched, it then settled, step by step, into any lower minimum that it reaches with its electrons kept, either over less than 0.2 eV or, if that minimum is no hop away, by a way no higher than its lowest hop. Values are for the settled form unless they say otherwise. A vacancy lies at that O site of the perfect film which is left over when all O are matched to those by the least movement, so it can move while trapped electrons stay on some of the same metals. An ionised one often settles at another site, and its main level then includes that move. Annealing, which wasn't done, would let an ionised one find lower sites and the glass close up further about it, and so raise its levels. A formation energy has the Fermi level at the conduction edge, counts O from ½O₂ and H from ½H₂ at rest, and has Kumagai and Oba's correction for a charge's images. A level (q/q′) is the Fermi level at which those charges tie. Levels are counted from the same method's conduction edge in the perfect cell, with its atoms at rest, so a negative one is in the gap and a positive one in the band. That edge is at Γ, from a 2×2×2 mesh. Electrons that spread over more than a quarter of the atoms are the band's, and give no value. Atoms' shares and charges, lengths and harmonic wavenumbers are r²SCAN's. A free energy adds the ideal gas and three modes for each atom that comes or goes, and no other change in the film's vibrations or edges. To see whether the glass itself had relaxed, each full shell's form was undone, with any missing O put back in the best of up to 25 holes. A form one hop away wasn't, and may include such a gain. It's the end of one of the lowest few hops, and others may end lower. In, Ga and Zn count as bonded to O within 2.65, 2.35 and 2.5 Å, and to H within 2.45, 2.2 and 2.25. A bond to O is broken or made if it passes that by 0.15 Å on both sides. Coordinates are in Å from the O, the vacant site, the H or the middle of two H.", "film's_making": "The film is modelled by 8 cubic, periodic and stoichiometric cells of 162 atoms, with no surface and no hydrogen of their own. A learned potential cooled each from a melt, at 10 K/ps from 1,900 to 700 K, at no pressure. r²SCAN relaxed the cells to zero pressure, though a cube keeps a shear stress of about 1 GPa, and aged them: it put a vacancy (neutral, and +2) or a proton at each O, or a hydride beside each metal atom, relaxed, undid that and relaxed again, and kept any form that was over 0.04 eV lower with no O–O or metal–metal bond. A wider search can still find lower ones. A sputtered or ALD film isn't made so, and its structure may differ.", "known_errors": "At 34 sites r²SCAN's search was repeated with twice the effort and another seed. Of their 60 forms, 49 kept their energy within 0.05 eV. Seven came out lower, by up to 0.4 eV (about 30% of r²SCAN's gap), and four higher, by up to 0.75. Forms in five compositions were relaxed again in cells eight times as large, in r²SCAN at the lower cutoff and with no new search. Some bare vacancies then gave their electrons to the band, and fell by 0.4 to 1.5 eV (30% of r²SCAN's gap or more), so the small cell can hold forms that a film wouldn't. They were all three neutral ones whose filled level lay within 0.3 eV of the conduction edge, three of 13 from there to 0.7, and seven of nine at +1 within 0.6, but none of 13 deeper forms. With electrons kept at the defect, 39 levels moved by 0.05 eV (root mean square; 4% of that gap), and 81 formation energies by 0.06, but 20 others, in which more than five atoms move over 0.5 Å, by 0.18 (15%). At the same structures, 16 r²SCAN levels differed in VASP by 0.04 eV, and 40 formation energies by 0.07 (root mean squares; 3 and 5% of the gap). From each method's conduction edge, 29 levels lay on average 0.57 eV higher in r²SCAN than in the RPA with G₀W₀'s edge, and 0.40 higher in HSE06 (19 and 14% of G₀W₀'s gap). DD-PBE0's and HISS's differed from the RPA's by 2 and 5% of it (root mean squares), though their gaps are 17% wider. Where the ionised vacancy barely stays at its site, how far it settles depends on the search. ", "lab_check": "We found no measured thermodynamic level or formation energy of this defect in an amorphous film, so those and their trends with composition are unchecked. In crystalline ZnO, each method makes the vacancy deep, with no stable +1 charge, as is observed. Its filled level's depth there was 32% (1.0 eV) less than its absorption peak's energy in HSE06, which misses our bar of 0.8 eV, and 9 to 11% less in DD-PBE0 and HISS. With no bar set, 53 neutral vacancies' filled levels in amorphous InGaZnO₄ were compared with the mean optical depths of states in two sorts of transistor, which were put down to vacancies only by comparison with DFT. On average HSE06's were 17 and 31% too shallow, DD-PBE0's 36 and 13% too deep, and HISS's within 15%. HSE06's gap of amorphous InGaZnO₄ is 21% under measured ones, and DD-PBE0's and HISS's are 8 to 9% over.", "cell": {"atoms": "Ga36 Zn36 O90", "side_Å": 12.65, "film's_density_g/cm³": 5.17}, "site": "cell 8, site 161 (Ga3), an O that was chosen at random, apart from its cell's others, but its defect then led to a lower form of the cell, in which it needn't be a typical one", "that_O_in_the_perfect_film": {"its_metals_(and_how_many_O_each_has)": "Ga at 1.86 Å (4 O), Ga at 1.89 Å (4 O), Ga at 1.94 Å (4 O)", "Bader_charge_e": -1.31, "electron's_potential_energy_over_the_mean_at_O_eV": -0.76}, "cell's_gap_eV": {"r²SCAN": 1.58, "HSE06": 2.79, "DD-PBE0": 4.05, "HISS": 3.71, "HSE06, relaxed": 2.83}, "calculated_static_permittivity_in_the_correction": 10.8, "charges": [{"charge": "+2", "starting_structures": "28, of which 6 went to another place or bonding", "film's_change": {"furthest_move": "O by 1.43 Å", "move_over_0.5_Å": "6 O, 4 Ga and 4 Zn", "bonds_broken": "2 Ga–O and 5 Zn–O", "bonds_made": "5 Ga–O and 5 Zn–O"}, "of_which_the_images'_correction_in_r²SCAN_eV": 0.43, "a_lower_form_one_hop_away": {"hop": "the vacancy moves", "barrier_in_r²SCAN_eV": 2.01, "formation_energy_eV": {"r²SCAN": 4.23, "HSE06": 4.64, "DD-PBE0": 5.81, "HISS": 5.86, "HSE06, relaxed": 4.67}}}, {"charge": "+1", "starting_structures": "8, of which 1 gave electrons to the conduction band", "trapped_electrons": {"of_the_highest_filled_level": "Ga with 3 O has 31% (and gains 0.51 e), Ga with 3 O has 11% (and gains 0.22 e)", "closest_of_those_metals": "Ga–Ga at 3.06 Å, against 3.33 in the perfect film"}, "film's_change": {"furthest_move": "O by 1.82 Å", "move_over_0.5_Å": "4 O, 1 Ga and 1 Zn", "bonds_broken": "1 Ga–O and 1 Zn–O", "bonds_made": "3 Ga–O and 1 Zn–O"}, "trapped_electrons'_Kohn–Sham_level_eV": {"r²SCAN": -1.48, "HSE06": -2.21, "DD-PBE0": -3.36, "HISS": -2.89, "HSE06, relaxed": -2.12}, "formation_energy_eV": {"r²SCAN": 5.31, "HSE06": 5.48, "DD-PBE0": 6.1, "HISS": 6.26, "HSE06, relaxed": 5.49}, "of_which_the_images'_correction_in_r²SCAN_eV": 0.15}, {"charge": "0", "starting_structures": "28, of which 3 gave electrons to the conduction band", "trapped_electrons": {"of_the_highest_filled_level": "Ga with 3 O has 23% (and gains 0.74 e), Ga with 3 O has 15% (and gains 0.48 e)", "closest_of_those_metals": "Ga–Ga at 2.54 Å, against 3.33 in the perfect film"}, "film's_change": {"furthest_move": "O by 1.85 Å", "move_over_0.5_Å": "5 O, 2 Ga and 1 Zn", "bonds_broken": "1 Ga–O and 1 Zn–O", "bonds_made": "3 Ga–O and 1 Zn–O"}, "trapped_electrons'_Kohn–Sham_level_eV": {"r²SCAN": -1.35, "HSE06": -2.13, "DD-PBE0": -3.26, "HISS": -2.76, "HSE06, relaxed": -2.12}, "formation_energy_eV": {"r²SCAN": 4.3, "HSE06": 4.14, "DD-PBE0": 4.25, "HISS": 4.57, "HSE06, relaxed": 4.14}}], "level_(+2/0)_from_the_conduction_edge_eV": {"r²SCAN": -0.15, "HSE06": -0.43, "DD-PBE0": -0.96, "HISS": -0.84, "HSE06, relaxed": -0.44}, "that_level_with_the_lower_forms_one_hop_away_eV": {"r²SCAN": 0.04, "HSE06": -0.25, "DD-PBE0": -0.78, "HISS": -0.64, "HSE06, relaxed": -0.27}, "stable_charge_at_the_conduction_edge,_before_any_hop": {"r²SCAN": "0", "HSE06": "0", "DD-PBE0": "0", "HISS": "0", "HSE06, relaxed": "0"}, "those_methods_agree_on_it": true, "levels_with_every_charge_at_the_chosen_site_eV": {"(+2/+1)": {"r²SCAN": 0.7, "DD-PBE0": -0.06, "HISS": 0.02}, "(+1/0)": {"r²SCAN": -1.01, "HSE06": -1.34, "DD-PBE0": -1.86, "HISS": -1.69, "HSE06, relaxed": -1.35}}, "notes": ["Adding this defect and undoing it lowered the cell by 0.14 eV in r²SCAN, so the search began again from the lower cell, in which the chosen O may have moved, and all values are counted from that.", "At charge +2, the film doesn't go back once the defect is undone, but in r²SCAN stays 1.13 eV over where it began.", "At charge 0, the film doesn't go back once the defect is undone, but in r²SCAN stays 0.66 eV over where it began.", "In r²SCAN, the other charge is the stable one after that hop."], "note_on_the_runs": "A run of rough relaxations has up to four, with the time of all and the steps of the longest.", "run_times": ["rough r²SCAN relaxations of a search, in our DFT code, 80 runs (161 to 162 atoms): 56 to 1,874 s each on 4 vCPUs (AMD EPYC, Intel Xeon).", "relaxations with a learned potential, and not DFT, 4 runs (161 atoms): 3 to 7 s each on one shared H100.", "r²SCAN relaxation and single point, in our DFT code, 4 runs (161 to 162 atoms): 165 to 333 s each on 8 vCPUs (AMD EPYC, Intel Xeon).", "rough r²SCAN relaxations of a search, in our DFT code, 15 runs (161 to 162 atoms): 9 to 34 s each on one H100.", "single points in HSE06, DD-PBE0, HISS, with the search for lower states, in our DFT code, 4 runs (161 to 162 atoms): 39 to 123 s each on one H100.", "HSE06 relaxation and single point, in our DFT code, 4 runs (161 to 162 atoms): 20 to 56 s each on one H100.", "r²SCAN relaxation and single point, in our DFT code, 3 runs (161 to 162 atoms): 14 to 21 s each on one H100.", "the molecule O₂ in each method, in our DFT code (2 atoms): 79 s on one H200.", "r²SCAN force constants by finite differences, in our DFT code (162 atoms): 262 s on 8 vCPUs (AMD EPYC 9755).", "single points in r²SCAN, HSE06, DD-PBE0, HISS, with the search for lower states, in our DFT code (162 atoms): 136 s on one H100.", "single points in HSE06, with the search for lower states, in our DFT code (162 atoms): 34 s on one H100."]}